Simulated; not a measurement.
{"material": "amorphous Si₃₆Ge₂₈Se₃₆", "nominal_atomic_percent": {"Ge": 28.0, "Se": 36.0, "Si": 36.0}, "how_its_cells_were_made": "A learned potential (a NEP) cooled 6 melts of about 100 atoms (starting temperature 1200 K) at 0.7 K/ps, under 0.3 GPa, and another, PET-MAD, annealed them. VASP, in r²SCAN+rVV10 without spin, then relaxed each glass's atoms and volume at 0 K. The melts were cooled under a load, which was chosen to bring six trial glasses near their measured densities. So fast a quench leaves more disorder than a real glass has, and the composition may really crystallise or unmix.", "cell": "Number 4 of 6. One cell's values scatter about the glass's.", "atoms_in_the_cell": {"Ge": 28, "Se": 36, "Si": 36}, "structure": {"method": "A learned potential's quench, last relaxed in r²SCAN+rVV10 by our DFT code.", "cubic_cell_side_angstrom": 13.605, "positions_angstrom": {"Ge": [[6.68, 6.14, 11.61], [4.54, 9.11, 6.35], [1.86, 10.8, 8.12], [5.63, 10.62, 3.29], [5.11, 11.45, 5.53], [9.71, 13.58, 2.77], [6.36, 4.88, 0.17], [2.18, 6.63, 4.12], [3.1, 12.88, 5.29], [3.6, 3.86, 5.31], [3.82, 8.66, 10.66], [10.06, 7.53, 10.19], [1.56, 11.11, 1.92], [0.8, 7.03, 9.28], [6.2, 12.87, 7.21], [0.85, 10.68, 10.34], [0.21, 0.95, 2.52], [3.2, 1.03, 8.76], [1.25, 12.67, 3.77], [13.59, 9.26, 1.64], [8.1, 4.78, 10.06], [4.59, 11.92, 13.32], [8.75, 9.3, 1.51], [10.05, 10.03, 3.36], [13.02, 8.74, 12.88], [13.04, 8.15, 7.57], [9.32, 3.27, 0.51], [6.55, 8.57, 2.31]], "Se": [[6.24, 7.46, 5.96], [5.07, 8.1, 0.44], [10.44, 8.19, 4.89], [10.99, 12.75, 9.79], [7.07, 2.64, 13.45], [0.23, 3.73, 0.41], [11.28, 10.37, 12.37], [3.34, 9.62, 2.93], [7.46, 11.19, 9.96], [2.31, 0.98, 1.05], [8.19, 1.07, 9.35], [9.96, 3.98, 11.51], [2.46, 5.93, 7.86], [2.0, 6.84, 13.0], [4.13, 4.61, 1.15], [4.94, 6.63, 10.07], [13.59, 0.45, 7.4], [0.42, 0.69, 11.27], [4.37, 1.41, 4.95], [9.17, 13.15, 0.07], [11.35, 1.05, 4.93], [13.38, 3.33, 9.1], [5.89, 3.5, 7.43], [12.57, 12.56, 1.41], [8.96, 6.34, 8.47], [12.55, 6.02, 6.35], [5.35, 0.21, 12.07], [7.97, 5.42, 3.62], [9.55, 3.49, 6.79], [9.62, 10.04, 7.46], [6.2, 12.21, 1.52], [11.41, 4.76, 3.08], [1.16, 3.33, 5.14], [8.69, 11.72, 4.33], [2.92, 3.58, 11.38], [8.02, 1.67, 3.7]], "Si": [[11.21, 9.14, 8.82], [0.76, 9.72, 6.24], [11.64, 6.83, 13.42], [10.31, 12.2, 7.68], [12.23, 10.78, 2.87], [12.81, 5.54, 1.38], [3.96, 13.09, 10.42], [2.02, 13.05, 7.42], [5.13, 9.73, 12.41], [0.3, 7.14, 2.72], [7.35, 10.05, 11.93], [11.34, 5.84, 11.34], [4.03, 9.85, 8.57], [12.04, 12.85, 6.21], [12.03, 6.74, 4.11], [7.94, 3.08, 8.38], [1.58, 2.26, 10.08], [1.22, 5.43, 5.96], [5.37, 11.66, 9.15], [1.87, 12.53, 11.47], [4.14, 5.34, 3.34], [2.37, 12.52, 0.19], [13.24, 11.31, 4.92], [2.59, 8.78, 5.01], [9.4, 7.36, 0.33], [13.39, 5.19, 10.42], [8.09, 11.24, 0.24], [6.06, 6.7, 3.77], [12.07, 10.8, 10.27], [4.99, 1.4, 7.2], [1.43, 8.43, 11.18], [8.46, 13.6, 7.3], [8.35, 7.91, 11.88], [9.17, 1.53, 5.63], [1.21, 4.85, 12.24], [8.37, 5.46, 1.32]]}}, "density": {"method": "The volume that VASP's r²SCAN+rVV10 gave after the learned potential's quench.", "known_error": "It was about 4% under the measured density in 32 chalcogenide glasses and films.", "g_per_cm3": 3.88}, "thermal_conductivity": {"method": "Calculated by the harmonic theory of Allen and Feldman, in r²SCAN+rVV10 without spin, by our plane-wave PAW DFT code. That relaxed the cell's atoms again at its volume, to 0.003 eV/Å, and found its force constants by perturbation theory, at 300 eV and Γ. They were interpolated to 4×4×4 wavevectors, with the long-ranged forces of the Born charges. A mode's diffusivity sums its couplings to the others by the heat flux, and we gave that sum's delta function a Gaussian's standard deviation of 0.6 meV, which is four spacings of the lower half of the modes. The modes have Bose–Einstein statistics, and the structure is frozen at every temperature. Anharmonicity, the long free paths of sound waves, any electrons' heat and a film's interfaces are left out.", "known_error": "It usually reads low, and it failed its check on changes. For about 35 chalcogenide glasses and films at room temperature, it gave a median of about 0.75 of the measured value, and 0.6 to 1.15 for eight in ten. Most bulk selenides read about 0.7, as did Ge₂Sb₂Te₅, the best-measured film, while one laboratory's films and two Te-rich glasses mostly read high. It followed the changes among bulk Ge–Ga–Se glasses, but among like tellurides it did worse than assuming none. Other temperatures are unchecked, and many such glasses soften or crystallise below 600 K.", "at_300_k_w_per_m_k": 0.225, "along_x_y_and_z_at_300_k_w_per_m_k": [0.231, 0.194, 0.25], "by_temperature_w_per_m_k": {"100 K": 0.186, "150 K": 0.207, "200 K": 0.217, "250 K": 0.222, "300 K": 0.225, "400 K": 0.229, "500 K": 0.23, "600 K": 0.231}}, "dielectric_response": {"method": "Perturbation theory in r²SCAN+rVV10 by our DFT code, on one shifted k-point, with the ions' part from the harmonic modes at Γ. One soft mode can dominate that part in a cell.", "known_error": "These weren't checked against measurements, and defect levels in a quenched cell's gap can inflate them. In 99 chalcogenide cells the electronic constant was a median 6% above that of a method in VASP, and the static one 9%.", "electronic_dielectric_constant": 9.57, "static_dielectric_constant": 12.6, "mean_born_charges_e": {"Ge": 0.78, "Se": -1.58, "Si": 0.97}}, "run_times": ["r²SCAN+rVV10 relaxation, perturbation theory with a field and Allen–Feldman sums in our DFT code (100 atoms): 663 s on 16 vCPUs (AMD EPYC)."]}